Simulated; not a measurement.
{"film": "CoSi2", "face": "CoSi₂(110)", "precursor": "Co(EtCp)2", "co_reactants": ["Si2H6"], "abbreviations": {"EtCpH": "1-ethylcyclopentadiene, C7H10", "EtCp": "ethylcyclopentadienyl, C7H9"}, "about": "A calculated cycle of thermal atomic layer deposition (ALD), in growth on one face of the film itself, so it says nothing of nucleation on another material. Its values are calculated, and use a measurement only where they say so. The precursor and the process may never have been tried, and volatility wasn't calculated. * marks an adsorbed species, (g) a gas and (s) a solid. Formulas show which atoms are joined, and no multiple bonds.", "caveat": "In rev-vdW-DF2's tests of this slab with Cl, CO and an adatom, a finer k-mesh than the energies' moved an energy of adsorption by up to 0.03 eV (1.8%), a wider cell (where the site was the same) by 0.02 eV (1.3%), and more held layers by 0.03 eV (1.8%), where the percentages are of those energies' mean size.", "series": ["Thermal ALD on CoSi₂(110) with Si2H6, in which the metal's precursor changes", "Thermal ALD on CoSi₂(110) from Co(EtCp)2, in which the co-reactant changes", "Thermal ALD from Co(EtCp)2 and Si2H6, in which the film or its face changes"], "conditions": "Co(EtCp)2 at 10 Pa for 2 s, then Si2H6 at 100 Pa for 10 s, each followed by 5 s in vacuum.", "method": {"slab": "The slab was cut from the crystal at rev-vdW-DF2's lattice (a = 5.349 Å), and is 7.6 Å thick, with its lowest 60% of atoms held and Co and Si outermost. In rev-vdW-DF2 its surface energy is 16% above that of the lowest face that was tried, (111), at chemical potentials midway between those of the film's equilibria with its two neighbouring solids.", "dft": "Plane-wave PAW DFT in our DFT code. Each adsorbed fragment and each step was calculated alone on a slab about 11 to 14 Å wide. Learned potentials proposed poses and paths, and rev-vdW-DF2 gave the structures and the adsorbates' harmonic vibrations. r²SCAN+rVV10, optB88-vdW and RPBE are single points on those. optB88-vdW is close kin to rev-vdW-DF2, so their agreement shows little. RPBE has no dispersion, and can leave a molecule unbound on those structures, which acts as a false barrier to its landing, so its kinetics means little for bulky precursors.", "network": "The steps were listed by rule: the loss of each ligand, the scissions of small fragments, chosen transfers of H and of ligands, and the ways to volatile products. A step outside that list may be faster. A metal complex or silane that any of our cycles doses is taken only in the pose in which it lands, even where a step makes it on the face. Some have a form that is lower by 0.2 to about 2 eV, so such a step can be far too slow. A larger ligand breaks down only by the one or two routes that a rough search with the learned potential PET-MAD found easiest, and takes H in one order. That choice matters: for one Ru precursor, adding other cycles' carbon fragments cut the growth 7 to 600 times, and the precursor's own deposition thousands of times.", "rates": "Harmonic transition-state theory, on the adsorbates' own modes less a saddle's lowest, with those under 50 cm⁻¹ raised to that, and ideal gases with their full entropy. There's no tunnelling, and equivalent paths count once. Diffusion and a molecule's landing in its adsorbed state are assumed to have no barrier. An atom joins or leaves a solid, with no barrier, as a bare adatom. On a flat face a lone one usually lies well above the solid, so the last ligand may leave more easily at a real step or island. A metal atom can also do so with one of the face's O, as at a kink, and in a further run with one halogen. Either can give etching, which may or may not be real. Where DFT's layers of a compound film's own elements, or of Al or Zn, gather into islands, atoms also pass straight between those and the solids, which can speed etching as well as growth, though a step's values are a lone adatom's. Other atoms first have to leave theirs.", "simulation": "Our own mean-field rate equations, with 15 sites a nm² and nothing fitted to measurements, ran from the clean face for up to 100 cycles. Residues can go on building up for thousands, so even a growth that isn't marked as still changing may later fall, or stop. By-products never return, one with a metal, Si or B but no C or H leaves no faster than its vapour pressure in that functional allows (where it isn't also a reactant, and the calculated solids and 100 Pa of O2 can make it up; RPBE's is often many powers of ten above the others', and can give false etching), and the face keeps its structure. In a cycle, residues stay on top and block the face, and a solid that their chemical potentials favour is only noted. The precursor was also run by itself, on the steps that all its cycles on this face share, and once more with its metal's carbides, nitrides, oxides and phosphides free to grow and one atomic layer of the film within reach. Any carbon of its own can also become graphite, with no barrier, in a third such run, and in no other. In those three its own O, and its N except on a nitride, are crowded as its other fragments are. No other solid has a surface of its own, so the model can miss the growth of an oxide that ends a real window. The cycles ended sooner only where they repeated exactly, or were very slow to integrate. Any others are marked as still changing if their deposit varied by over 5% plus 0.005 atoms a nm² in the last 30, unless they swing. A swing's mean can depend on the time steps. The metal and each calculated compound of the film's two elements can grow, with no barrier to nucleation or to mixing, though a bare metal atom reaches a compound only through its pure solid, and one atomic layer of the earlier film can react in each cycle, or in the whole of a reactant's run by itself. Many windows rest on that depth. Si or B that nothing takes up stays adsorbed, so its dose limits itself by assumption. Bare foreign adatoms that are under 1e-20 a site name no solid, unless the face also holds islands of them, or bare carbon chains.", "crowding": "A fragment's binding weakens as in DFT's layers of it, or of one with the same two or more atoms other than H, and steeply beyond the densest, which a small cell can make too sharp for a large ligand. Any other, and NH3, is raised by the layer's spreading pressure times its van der Waals footprint, and if it's volatile by at most its binding. Any attraction in DFT's layers is left out, unless single atoms gather into islands. A gas with a calculated vapour pressure counts as volatile above 1e-4 Pa, a sharp switch that can itself start or stop the growth. Only this cycle's own layers lend their curves, so another cycle on this face may crowd the same fragment differently. A molecule that may lie on top of the layer takes almost no room, so one that evaporates slowly can pile up past a layer. A metal complex's saddle is raised as its reactants are, and any other by the mean of its two sides. There are no hydrogen bonds between unlike species, so NH3 and H2O are hindered too much. In 5678 of our rev-vdW-DF2 calculations of a fragment or a saddle in a layer of another, made after this rule was chosen, the mean rise was 0.52 eV, and 0.80 eV by this rule, whose mean error was 0.50 eV (77% of the rises' mean size). 40% of those layers were of O, CO, Cl or F, and 75% on pure metals. A full layer can jam, since a step's products need their whole size in it, which can give a false lack of growth. Growth can be very sensitive to those sizes: making one residue 7% smaller cut one cycle's a hundredfold, and giving fragments that differ only in H their own sizes, in place of one, moved some onsets by over 200 K, in several functionals alike. The model also assumes that H crowds only H, that bare metal atoms crowd only each other, that a co-reactant's own O, N, halogen, Si, B, Al or Zn species crowd only each other (but for O beside a halide or oxide precursor), and that all the rest crowd each other. In DFT's layers those groups do crowd each other. The assumption stands in for a real layer's defects and for reactions on top of it, so the groups' amounts can add up to more than a real face holds. One further run has a single group. Where a layer was calculated in two cells, and its lone fragment binds more strongly in the wider one than in the narrower, that gain is left out, as is any smaller repulsion."}, "checks_against_measurements": ["This model missed our pass mark against published processes (70% of each outcome right, and temperatures within 50 K, better than guessing their median and 75% in order). So did an earlier version, whose cases guided its changes. It ran at its own doses, on flat faces, and is fitted to no case, but wasn't built blind to any. Growth counted, self-limited or not, at any temperature that the paper tried, unless one foreign solid stayed favoured. The figures are rev-vdW-DF2's. Its new cases are too few for a pass. Of 6 processes that grew the metal, it grew it in 3, but all of those are just old cases with one more dose. In 6 that grew an oxide or a nitride, it grew no metal, but nothing else either. For 7 precursors, its temperatures of decomposition were a mean 219 K from the published ones (42% of the absolute temperature; +162 K with its sign), or 120 K (23%; +40 K) if their carbon can become graphite, against 85 K for guessing their median. Many of the published ones are only upper bounds, and one is disputed. On the old cases, which are no test of the changes, it grew the metal in 19 of the 24 that did (RPBE in 4, and rev-vdW-DF2 in 2 if every adsorbate crowds every other), and wrongly in 3 of the 11 that didn't. It was off by 78 K (16%; +58 K) in 18 lowest reported temperatures of growth, against 47 K for guessing, and by 267 K (50%; +255 K) in 8 of decomposition, or 126 K (24%; +37 K) with graphite, against 86 K. Temperatures outside 50 to 650 °C count as those ends, and without graphite 9 of the 15 precursors didn't decompose below 650 °C. Most of the processes that grew the metal burn the ligands of Ru, Rh or Ir, and none confirms the model's growth from a chloride, or of a silicide or an aluminide.", "The model also missed our pass mark on published processes for Co, Cu, Ni, Pt, W and four nitrides, with no silicide or aluminide among them. They were listed beforehand, but the model was then changed after runs on closely related cycles, and a few weren't calculated. In rev-vdW-DF2 it grew the metal in 13 of 15 that did (7 if every adsorbate crowds every other, and 4 in RPBE), though two of those were only a Cu precursor's own decomposition. The count stayed at 13 until more of nitrogen's steps were added, which made it 14, but that came after these results had been seen, so the gain is no test. It grew the metal in just 2 of 12 more that had been set aside as poorer tests. It grew a conducting nitride in 2 of 10 that did, and only from 450 °C. Of 28 that gave an oxide, another nitride or nothing, it wrongly grew the conductor in 11 (4 with that crowding), and nothing in 14. With O₂ or O₃ as the only co-reactant, all 12 processes of Co, Cu, Ni and W really gave oxides, but it gave the metal in 7. It was off by a mean 122 K (23% of the absolute temperature; +89 K with its sign) in 11 lowest reported temperatures of growth, most of all on the nitrides, against 79 K for guessing their median. In 11 temperatures of decomposition, many only bounds and none on Cu or Ni, it was off by 264 K (51%; +264 K), or 135 K (26%; +84 K) with graphite, against 66 K. Those figures count as 650 °C the 2 that didn't grow below that, and the 7 that didn't decompose (1 with graphite).", "Against the tabulated enthalpies of 26 whole reactions of 12 precursors (halides, carbonyls and RuO₄), for each molecule of precursor, the mean absolute error was 1.57 eV (47% of the mean size) in rev-vdW-DF2, 1.59 (47%) in r²SCAN+rVV10, 1.94 (57%) in optB88-vdW and 1.76 (52%) in RPBE. Every one was too far uphill in every method, so the methods' spread doesn't show this error. VASP repeated three of them in all but RPBE, and was a further 0.05 to 0.36 eV uphill (2% to 13% of the error). In rev-vdW-DF2, 93 differences between them of over 0.3 eV (5.1 on average) were 15% off, and 95% had the right sign. So rev-vdW-DF2 missed our pass mark (0.5 eV and 15%). For 3 that burn two precursors' ligands, the mean absolute error was 5.53 eV (8.9% of the mean size) in rev-vdW-DF2, 4.46 (7.1%) in r²SCAN+rVV10, 5.67 (9.1%) in optB88-vdW and 4.88 (7.8%) in RPBE. So rev-vdW-DF2 missed our pass mark (the same).", "Against 15 barriers of small molecules on Ru, Rh, Ir and NiAl, derived from measurements (three are those of functionals that match molecular beams, one of them RPBE), the mean absolute error was 0.41 eV (46% of the mean size) in rev-vdW-DF2, 0.50 (55%) in r²SCAN+rVV10, 0.35 (39%) in optB88-vdW and 0.16 (18%) in RPBE. On average rev-vdW-DF2 put the 7 from the gas 0.56 eV (77%) too low, the 5 splittings on the surface 0.29 eV (31%) too low and the 3 recombinations 0.28 eV (22%) too high. In rev-vdW-DF2, 29 differences between them of over 0.2 eV (0.87 on average) were 58% off, and 86% had the right sign. So rev-vdW-DF2 missed our pass mark (0.2 eV and 25%, with differences under 50% off and 85% right in sign). RPBE met it. Trends between faces are barely tested. No measured case had a halogen, a precursor or a large ligand, or was on Mo or a silicide.", "Against 9 binding energies of H, O and small molecules on Ru, Rh and Ir, derived from measurements, the mean absolute error was 0.33 eV (29% of the mean size) in rev-vdW-DF2, 0.49 (43%) in r²SCAN+rVV10, 0.33 (29%) in optB88-vdW and 0.29 (25%) in RPBE. In rev-vdW-DF2, all of them were too strong. RPBE's error is mostly that of NH₃ and two alkanes, which it binds too weakly or not at all. In rev-vdW-DF2, 7 differences between them of over 0.2 eV (0.61 on average) were 25% off, and 100% had the right sign. So rev-vdW-DF2 missed our pass mark (0.2 eV and 25%, with differences under 50% off and 85% right in sign). Trends between faces are barely tested. No measured case had a halogen, a precursor or a large ligand, or was on Mo or a compound."], "this_network": {"fragments": 60, "steps": {"with a saddle": 75, "with no saddle on their lowest proposed path": 3, "dropped, since a fragment of theirs falls apart by itself": 1}, "layers": 11}, "how_steps_are_given": "Each functional's list is the reaction energy and the barrier (electronic, in eV), and log10 of the rate constant per second at 200, 300 and 400 °C. All are for the bare face, and count from reactants that lie apart, so crowding changes them. A rate is the constant times each reactant's coverage, and a landing's is for one site at its dose's pressure. The bonds and the prefactor are rev-vdW-DF2's, and the prefactor goes with the electronic barrier at 300 °C. The lists of fastest steps rank only scissions, chosen transfers and desorption, and not additions or most other reverse steps, which may be faster.", "cycle": {"simulation": "rev-vdW-DF2's at 400 °C", "outcome": "no growth of CoSi2, with solid C favoured", "route": "A closed route for one unit of film, which doesn't run at any useful rate. It's pieced together from the commonest steps in any of that simulation's cycles, with a preference for taking up a co-reactant and for ordinary by-products.", "net": {"reaction": "Co(EtCp)2(g) + Si2H6(g) → CoSi2(s) + 2 cyclo[C(CHCH3)CHCHCHCH](g) + 4 H2(g)", "electronic energy, and free energy at 200, 300 and 400 °C with each gas at 1 bar, in eV": {"rev-vdW-DF2": [0.12, -2.63, -3.11, -3.61], "r²SCAN+rVV10": [0.63, -2.11, -2.6, -3.09], "optB88-vdW": [0.34, -2.4, -2.89, -3.38], "RPBE": [0.13, -2.61, -3.1, -3.59]}, "agreement": "The functionals agree on the sign at 300 °C, where they differ by up to 0.51 eV, or 17% of its mean size.", "by_other_methods": {"about": "Enthalpy at 298 K, partly from measurement. The gases and the solid's free atoms are in each method, in Gaussians, with rev-vdW-DF2's vibrations. The atoms condense by their elements' measured enthalpies of sublimation (CRC Handbook, 2000), and a compound forms from its elements in rev-vdW-DF2. It has no spin–orbit coupling, whose lowering of a heavy atom would put deposition further downhill. No rate or simulation uses it. Against the tabulated enthalpies of 12 reductions of gaseous halides and oxides by H₂, the mean absolute error was 0.46 eV (20% of the mean size) in ωB97M-V, 0.55 (23%) in ωB97M(2) and 0.35 (15%) in CCSD(T). So ωB97M-V missed our pass mark (0.5 eV and 15%). On the 26 reactions by which the slabs' methods were checked, the mean absolute error was 0.72 eV (21% of the mean size) in ωB97M-V, 0.85 (25%) in ωB97M(2) and 0.32 (9.4%) in CCSD(T). On the 3 that burn ligands, the mean absolute error was 1.68 eV (2.7% of the mean size) in ωB97M-V, 1.68 (2.7%) in ωB97M(2) and 0.32 (2.1%) in CCSD(T) (on the 1 that gave a value). No scored case had Rh or Ir. The double hybrid ωB97M(2) can break down on Ni and Co complexes: it gives 4.0 eV for Ni(CO)4 → Ni + 4 CO, over twice CCSD(T)'s 1.9. No scored case had Co.", "enthalpy_at_25_°C_eV": {"ωB97M-V": -0.29, "ωB97M(2)": 1.37}}}, "doses": [{"dose": "Co(EtCp)2", "sum": "Co(EtCp)2(g) + 2 Si* → CoSi2(s) + 2 cyclo[C(CHCH3)CHCHCHCH](g) + H2(g)", "steps": [{"step": "Co(EtCp)2(g) → Co(EtCp)2*", "rev-vdW-DF2": [-1.75, 0.0, 3.7, 3.7, 3.6], "r²SCAN+rVV10": [-1.74, 0.0, 3.7, 3.7, 3.6], "optB88-vdW": [-1.89, 0.0, 3.7, 3.7, 3.6], "RPBE": [-0.47, 0.0, 1.4, 0.8, 0.5]}, {"step": "Co(EtCp)2* → Co(cyclo[C(CHCH3)CHCHCHCH])(EtCp)* + H*", "rev-vdW-DF2": [0.11, 0.92, 3.9, 5.4, 6.4], "r²SCAN+rVV10": [-0.15, 0.92, 3.9, 5.4, 6.4], "optB88-vdW": [0.26, 1.03, 2.7, 4.4, 5.6], "RPBE": [1.45, 1.45, -2.8, -0.4, 1.3], "bonds_at_the_saddle": "C–H 1.57 Å", "log10_prefactor": 13.5}, {"step": "Co(cyclo[C(CHCH3)CHCHCHCH])(EtCp)* → Co(EtCp)* + cyclo[C(CHCH3)CHCHCHCH]*", "rev-vdW-DF2": [-1.92, 7.5, 8.6, 9.4], "r²SCAN+rVV10": [-2.1, 0.5, 8.7, 9.6, 10.3], "optB88-vdW": [-1.89, 0.49, 8.8, 9.7, 10.3], "RPBE": [-2.22, 0.46, 9.1, 9.9, 10.5], "bonds_at_the_saddle": "Co–C 2.64 Å", "log10_prefactor": 14.0}, {"step": "Co(EtCp)* → Co* + (EtCp)*", "rev-vdW-DF2": [-0.3, 0.36, 9.8, 10.4, 10.8], "r²SCAN+rVV10": [-0.31, 0.49, 8.4, 9.2, 9.8], "optB88-vdW": [-0.13, 0.48, 8.5, 9.3, 9.9], "RPBE": [-0.07, 0.59, 7.3, 8.3, 9.1], "bonds_at_the_saddle": "Co–C 2.79 Å", "log10_prefactor": 13.5}, {"step": "(EtCp)* → cyclo[C(CHCH3)CHCHCHCH]* + H*", "rev-vdW-DF2": [-0.24, 0.14, 10.9, 11.0, 11.0], "r²SCAN+rVV10": [-0.39, 0.07, 11.6, 11.5, 11.5], "optB88-vdW": [-0.23, 0.19, 10.4, 10.5, 10.6], "RPBE": [0.2, 0.58, 6.2, 7.0, 7.6], "bonds_at_the_saddle": "C–H 1.54 Å", "log10_prefactor": 12.2}, {"step": "cyclo[C(CHCH3)CHCHCHCH]* → cyclo[C(CHCH3)CHCHCHCH](g)", "times": "2", "rev-vdW-DF2": [2.22, 2.22, -3.1, 0.9, 3.8], "r²SCAN+rVV10": [2.59, 2.59, -7.1, -2.3, 1.0], "optB88-vdW": [2.15, 2.15, -2.3, 1.6, 4.3], "RPBE": [0.53, 0.53, 13.0, 13.1, 13.1], "log10_prefactor": 20.5}, {"step": "2 H* → H2*", "rev-vdW-DF2": [0.13, 0.34, 10.7, 11.4, 11.8], "r²SCAN+rVV10": [0.29, 0.49, 9.2, 10.1, 10.7], "optB88-vdW": [0.09, 0.34, 10.7, 11.4, 11.8], "RPBE": [0.07, 0.31, 11.1, 11.7, 12.1], "bonds_at_the_saddle": "H–H 1.38 Å", "log10_prefactor": 14.4}, {"step": "H2* → H2(g)", "rev-vdW-DF2": [0.39, 0.39, 11.3, 11.8, 12.2], "r²SCAN+rVV10": [0.52, 0.52, 9.9, 10.7, 11.2], "optB88-vdW": [0.36, 0.36, 11.6, 12.1, 12.4], "RPBE": [0.22, 0.22, 13.0, 13.1, 13.1], "log10_prefactor": 15.3}, {"step": "Co* → Co(s)", "reaction_energy_eV": {"rev-vdW-DF2": 1.18, "r²SCAN+rVV10": 1.08, "optB88-vdW": 1.07, "RPBE": 1.26}}, {"step": "1/2 Co(s) + Si* → 1/2 CoSi2(s)", "times": "2", "reaction_energy_eV": {"rev-vdW-DF2": -0.68, "r²SCAN+rVV10": -0.55, "RPBE": -0.56}}]}, {"dose": "Si2H6", "sum": "Si2H6(g) → 3 H2(g) + 2 Si*", "steps": [{"step": "Si2H6(g) → 2 SiH2* + 2 H*", "note": "No minimum was found for Si2H6*, whose pieces stand for it.", "rev-vdW-DF2": [-2.1, 0.0, 5.0, 5.0, 4.9], "r²SCAN+rVV10": [-2.85, 0.0, 5.0, 5.0, 4.9], "optB88-vdW": [-1.72, 0.0, 5.0, 5.0, 4.9], "RPBE": [-1.16, 0.0, 5.0, 5.0, 4.9]}, {"step": "SiH2* → SiH* + H*", "times": "2", "rev-vdW-DF2": [-0.36, 0.02, 12.9, 12.9, 12.9], "r²SCAN+rVV10": [-0.53, 0.0, 13.0, 13.1, 13.1], "optB88-vdW": [-0.28, 0.09, 12.2, 12.3, 12.4], "RPBE": [-0.4, 0.0, 13.0, 13.1, 13.1], "bonds_at_the_saddle": "Si–H 2.02 Å", "log10_prefactor": 13.1}, {"step": "SiH* → Si* + H*", "times": "2", "rev-vdW-DF2": [0.36, 0.63, 7.0, 8.1, 8.9], "r²SCAN+rVV10": [0.41, 0.77, 5.5, 6.9, 7.9], "optB88-vdW": [0.27, 0.56, 7.8, 8.8, 9.5], "RPBE": [0.41, 0.68, 6.4, 7.7, 8.5], "bonds_at_the_saddle": "Si–H 2.20 Å", "log10_prefactor": 13.7}, {"step": "2 H* → H2*", "times": "3", "values": "as above"}, {"step": "H2* → H2(g)", "times": "3", "values": "as above"}]}]}, "competing_reactions": {"fastest_steps_of_each_reactant_and_ligand": {"Co(EtCp)2*": [{"step": "Co(EtCp)2* → Co(cyclo[C(CHCH3)CHCHCHCH])(EtCp)* + H*", "values": "as above"}, {"step": "Co(EtCp)2* → Co(EtCp)2(g)", "rev-vdW-DF2": [1.75, 1.75, 1.6, 4.6, 6.7], "r²SCAN+rVV10": [1.74, 1.74, 1.7, 4.7, 6.8], "optB88-vdW": [1.89, 1.89, 0.2, 3.4, 5.7], "RPBE": [0.47, 0.47, 13.0, 13.1, 13.1], "log10_prefactor": 20.0}, {"step": "Co(EtCp)2* + H* → Co(EtCp)* + EtCpH*", "note": "Its top is the highest of several saddles.", "rev-vdW-DF2": [-1.86, 1.65, -3.8, -0.9, 1.1], "r²SCAN+rVV10": [-2.09, 1.51, -2.3, 0.3, 2.2], "optB88-vdW": [-1.77, 1.67, -4.1, -1.1, 0.9], "RPBE": [-0.87, 2.05, -8.1, -4.4, -1.9], "bonds_at_the_saddle": "Co–C 2.01 Å, C–H 2.88 Å", "log10_prefactor": 13.6}], "(EtCp)*": [{"step": "(EtCp)* → cyclo[C(CHCH3)CHCHCHCH]* + H*", "values": "as above"}, {"step": "(EtCp)* → CH3CH2CCHCHCHCH*", "rev-vdW-DF2": [0.03, 0.79, 4.5, 5.8, 6.8], "r²SCAN+rVV10": [-0.14, 0.57, 6.8, 7.8, 8.4], "optB88-vdW": [0.09, 0.91, 3.1, 4.7, 5.9], "RPBE": [0.34, 0.97, 2.5, 4.2, 5.4], "bonds_at_the_saddle": "C–C 2.11 Å", "log10_prefactor": 12.8}]}, "the_precursor_alone": {"about": "One dose and purge of the precursor on the clean face at 400 °C, in rev-vdW-DF2's simulation.", "gases_given_off_less_taken_up_per_nm2": {"H2(g)": 6.6, "Co(EtCp)2(g)": -1.2, "cyclo[C(CHCH3)CHCHCHCH](g)": 0.012}, "left_on_each_nm2": {"Si*": 7.0, "Co*": 3.9, "cyclo[CCCHCHCH]*": 1.6, "CCC*": 0.89, "cyclo[C(CCH2)CCHCHCH]*": 0.82, "C2*": 0.17}, "one_of_its_routes": "Co(EtCp)2(g) → Co* + 2 cyclo[C(CCH2)CCHCHCH]* + 4 H2(g)", "steps": [{"step": "Co(EtCp)2(g) → Co(EtCp)2*", "values": "as above"}, {"step": "Co(EtCp)2* → Co(cyclo[C(CHCH3)CHCHCHCH])(EtCp)* + H*", "values": "as above"}, {"step": "Co(cyclo[C(CHCH3)CHCHCHCH])(EtCp)* → Co(EtCp)* + cyclo[C(CHCH3)CHCHCHCH]*", "values": "as above"}, {"step": "Co(EtCp)* → Co* + (EtCp)*", "values": "as above"}, {"step": "(EtCp)* → cyclo[C(CHCH3)CHCHCHCH]* + H*", "values": "as above"}, {"step": "cyclo[C(CHCH3)CHCHCHCH]* → cyclo[C(CCH3)CHCHCHCH]* + H*", "times": "2", "rev-vdW-DF2": [0.05, 1.08, 3.7, 5.6, 6.9], "r²SCAN+rVV10": [-0.06, 1.05, 4.1, 5.8, 7.1], "optB88-vdW": [0.06, 1.19, 2.6, 4.6, 6.1], "RPBE": [0.1, 1.15, 3.1, 5.0, 6.4], "bonds_at_the_saddle": "C–H 1.89 Å", "log10_prefactor": 15.1}, {"step": "cyclo[C(CCH3)CHCHCHCH]* → cyclo[C(CCH2)CHCHCHCH]* + H*", "times": "2", "rev-vdW-DF2": [0.59, 0.85, 4.1, 5.5, 6.6], "r²SCAN+rVV10": [0.51, 0.79, 4.7, 6.1, 7.0], "optB88-vdW": [0.68, 0.98, 2.7, 4.4, 5.6], "RPBE": [0.72, 0.97, 2.9, 4.6, 5.7], "bonds_at_the_saddle": "C–H 1.59 Å", "log10_prefactor": 13.0}, {"step": "cyclo[C(CCH2)CHCHCHCH]* → cyclo[C(CCH2)CCHCHCH]* + H*", "times": "2", "rev-vdW-DF2": [-0.05, 0.68, 7.6, 8.8, 9.6], "r²SCAN+rVV10": [-0.12, 0.68, 7.6, 8.8, 9.6], "optB88-vdW": [-0.09, 8.4, 9.4, 10.1], "RPBE": [-0.2, 0.48, 9.7, 10.5, 11.1], "bonds_at_the_saddle": "C–H 1.67 Å", "log10_prefactor": 14.8}, {"step": "2 H* → H2*", "times": "4", "values": "as above"}, {"step": "H2* → H2(g)", "times": "4", "values": "as above"}]}, "by_thermodynamics": {"about": "Each reactant's most favourable overall reaction by itself or with the film, whatever its rate, among the calculated solids and this network's gases, by rev-vdW-DF2's free energy at 300 °C.", "Co(EtCp)2": {"reaction": "15 CoSi2(s) + Co(EtCp)2(g) → 16 CoSi(s) + 14 SiC(s) + 9 H2(g)", "electronic energy, and free energy at 200, 300 and 400 °C with each gas at 1 bar, in eV": {"rev-vdW-DF2": [-6.59, -11.88, -12.59, -13.29], "r²SCAN+rVV10": [-6.33, -11.62, -12.33, -13.03], "optB88-vdW": [-7.06, -12.35, -13.06, -13.76], "RPBE": [-2.45, -7.74, -8.45, -9.15]}, "agreement": "The functionals agree on the sign at 300 °C, where they differ by up to 4.61 eV, or 40% of its mean size."}, "Si2H6": {"reaction": "Si2H6(g) → 2 Si(s) + 3 H2(g)", "electronic energy, and free energy at 200, 300 and 400 °C with each gas at 1 bar, in eV": {"rev-vdW-DF2": [-0.58, -1.56, -1.74, -1.92], "r²SCAN+rVV10": [-0.48, -1.46, -1.64, -1.82], "optB88-vdW": [-0.52, -1.49, -1.67, -1.86], "RPBE": [-0.12, -1.1, -1.28, -1.46]}, "agreement": "The functionals agree on the sign at 300 °C, where they differ by up to 0.46 eV, or 29% of its mean size."}}, "decomposition_in_the_gas": {"method": "Single points in Gaussian bases in our DFT code, on PBE0-D3(BJ) structures, for the single steps that a search with the learned potential OrbMol-v2 found likeliest. Saddles have transition-state theory's rates, and bonds that break without one a ceiling, from rejoining at every collision. The rates are for 10 Pa of the vapour in 100 Pa of N2, and are forward ones alone, so less is lost where the products rejoin. Surfaces, chains and routes of several steps aren't counted, and can be far faster. Against 5 measured rates of silanes' and aluminium alkyls' eliminations at high pressure, the rates were off by a mean factor of 18.1 in ωB97M-V, 19.8 in PBE0-D3(BJ) and 86.0 in r²SCAN-D4. As free-energy barriers, in ωB97M-V, 8 differences between them of over 0.2 eV (0.68 on average) were 29% off, and 100% had the right sign. So ωB97M-V missed our pass mark (tenfold, with differences under 50% off and 85% right in sign). No transition metal's rate was checked, nor the slowing at low pressure. These rates aren't in the simulation.", "Co(EtCp)2": {"fastest_at_400_°C": "Co(EtCp)2 → Co(cyclo[C(CH2)CHCHCHCH])(EtCp) + CH3", "doubts": ["Some of these results are doubtful; see the notes after them."], "log10 of a ceiling on the calculated channels' forward rate per second at 200, 300 and 400 °C": {"ωB97M-V": [-14.2, -8.6, -4.6], "PBE0-D3(BJ)": [-12.2, -7.0, -3.3], "r²SCAN-D4": [-6.2, -2.0, 0.9], "ωB97M(2)": [-1.8, 1.6, 4.0]}, "notes_on_the_results": {"doubts": ["The energy of Co(EtCp)2 → Co(cyclo[C(CH2)CHCHCHCH])(EtCp) + CH3 by ωB97M(2) lies 40 kJ/mol outside the other functionals' 238 to 310 (all electronic). Either side may be wrong."]}}, "Si2H6": {"fastest_at_400_°C": "Si2H6 → SiH4 + SiH2", "doubts": ["Some of these results are doubtful; see the notes after them."], "log10 of the calculated channels' forward rate per second at 200, 300 and 400 °C": {"ωB97M-V": [-7.6, -3.8, -1.2], "PBE0-D3(BJ)": [-9.8, -5.4, -2.5], "r²SCAN-D4": [-9.9, -5.5, -2.6], "ωB97M(2)": [-8.0, -4.1, -1.5], "CCSD(T)": [-8.0, -4.1, -1.5]}, "notes_on_the_results": {"doubts": ["This molecule is one of the check's. At 327 °C and high pressure, ωB97M-V's rate for single molecules is 25 times too fast."]}}}}, "simulated_growth": {"about": "Simulated every 25 °C. Growth is the metal's atoms a nm² in the last cycle, and counts from 0.15. It's unlimited, as in chemical vapour deposition, if it's over 30 or if a dose of the precursor by itself still deposits over a quarter as much after 200 to 1,900 s of it, on the shared steps, which lack any traps or routes that this cycle's add. That deposit may then still be changing, by tenfold or more. What one reactant deposits otherwise is named at about that share, and etching is a net loss of the metal. Such rates assume an endless supply of gas. Self-limited growth needn't be saturated, since the cycle may clear the residues that stop a reactant by itself. A window is where growth is self-limited, the metal's share of the deposit is within 9 at.% of the film's, the precursor doesn't go on depositing with its residues, and no foreign solid is named. One is named only if it's favoured at the end of every dose (in unlimited growth, of the precursor's), among the elements and the incomplete set of compounds, nearly all binary, that were calculated. The face also has to hold over one atom a nm² of each of its foreign elements, even if only in whole ligands, so a solid may be favoured within a window too. Of several, the one that gains most for each of its atoms is named, though another may be more stable. All four functionals put every checked deposition from a halide, a carbonyl or RuO4 too far uphill, by about half of its enthalpy's mean size, so a lack of growth, or etching, may be false even where they agree.", "doubt": "Any metal from the precursor by itself grows at this compound face's rates, though it would soon cover the face, so such growth may be false. The precursor's carbon has no sink in the model's main runs, so any that stays shuts the face, and limits the growth by assumption. A lack of deposition by the precursor alone, or a window's upper end, is therefore no sign that it's stable. In the other limit, if its carbon can also become graphite with no barrier, which may be too easy, the precursor alone first goes on depositing at 400 °C in rev-vdW-DF2. Only bare C atoms and chains become graphite, so any other fragments can jam the face, and delay that by over 100 K.", "rev-vdW-DF2": {"outcomes": {"50 °C": "no growth of CoSi2", "75 to 275 °C": "no growth of CoSi2, with solid SiC favoured", "300 °C": "no growth of CoSi2, with solid C favoured", "325 to 350 °C": "no growth of CoSi2, with solid SiC favoured", "375 to 425 °C": "no growth of CoSi2, with solid C favoured", "450 to 475 °C": "no growth of CoSi2, with solid SiC favoured", "500 to 650 °C": "no growth of CoSi2, with solid C favoured"}, "°C": [100, 150, 200, 250, 300, 350, 400], "Co in a cycle": [0, 0, 0, 0, 0, 0, 0], "Si in a cycle": [0.0094, 0, 0, 0, 0, 0, 0], "Co from the precursor alone, with no sink for its carbon": [0, 0, 0, 0, 0, 0, 0], "Co from the precursor alone, if its residues can form solids, and its carbon graphite, with no barrier": [0, 0, 0, 0, 0.0054, 0.017, 0.19], "still_changing_in_the_last_cycle": "100 and 550 to 575 °C", "C left in broken ligands by its first dose": [17, 17, 17, 17, 17, 17, 17], "at_400_°C_where_the_cycles_give_no_growth": {"left_on_each_nm2": {"Si*": 15, "CCC*": 1.7, "cyclo[CCCHCHCH]*": 1.5, "CHCHCCC*": 1.1}}}, "r²SCAN+rVV10": {"outcomes": {"50 to 75 °C": "no growth of CoSi2", "100 to 650 °C": "no growth of CoSi2, with solid SiC favoured"}, "°C": [100, 150, 200, 250, 300, 350, 400], "Co in a cycle": [0, 0, 0, 0, 0, 0, 0], "Si in a cycle": [0, 0, 0, 0, 0, 0, 0], "Co from the precursor alone, with no sink for its carbon": [0, 0, 0, 0, 0, 0, 0], "Co from the precursor alone, if its residues can form solids, and its carbon graphite, with no barrier": [0, 0, 0, 0, 0, 0.036, 0.63], "still_changing_in_the_last_cycle": "75 °C", "C left in broken ligands by its first dose": [17, 17, 17, 17, 17, 17, 17], "at_400_°C_where_the_cycles_give_no_growth": {"left_on_each_nm2": {"Si*": 15, "CHCHCCC*": 2.4, "CCC*": 1.4, "C2*": 0.22}, "most_limiting_step": "The face is still slowly filling with C, of which the doses remove less than they bring."}}, "optB88-vdW": {"outcomes": {"50 °C": "no growth of CoSi2", "75 to 175 °C": "no growth of CoSi2, with solid SiC favoured", "200 to 325 °C": "no growth of CoSi2, with solid C favoured", "350 to 375 °C": "no growth of CoSi2, with solid SiC favoured", "400 to 425 °C": "no growth of CoSi2, with solid C favoured", "450 °C": "no growth of CoSi2, with solid SiC favoured", "475 to 500 °C": "no growth of CoSi2, with solid C favoured", "525 to 650 °C": "no growth of CoSi2, with solid C favoured; the precursor by itself deposits more if its residues can form Co3C (which is unstable to its elements at 300 °C, and so stands for an impure film)"}, "°C": [100, 150, 200, 250, 300, 350, 400], "Co in a cycle": [0, 0, 0, 0, 0.0071, 0, 0], "Si in a cycle": [0, 0, 0, 0, 0.014, 0, 0], "Co from the precursor alone, with no sink for its carbon": [0, 0, 0, 0, 0, 0.014, 0], "Co from the precursor alone, if its residues can form solids, and its carbon graphite, with no barrier": [0, 0, 0, 0, 0.022, 0.026, 0.11], "still_changing_in_the_last_cycle": "325 and 500 to 650 °C", "C left in broken ligands by its first dose": [17, 17, 17, 17, 17, 17, 17], "at_400_°C_where_the_cycles_give_no_growth": {"left_on_each_nm2": {"Si*": 15, "cyclo[CCCHCHCH]*": 2.1, "CCC*": 1.6, "CHCHCCC*": 0.53}}}, "RPBE": {"outcomes": {"50 to 650 °C": "no growth of CoSi2"}, "°C": [100, 150, 200, 250, 300, 350, 400], "Co in a cycle": [0, 0, 0, 0, 0, 0, 0], "Si in a cycle": [0.0083, 0, 0, 0, 0, 0, 0], "Co from the precursor alone, with no sink for its carbon": [0, 0, 0, 0, 0, 0, "etches all within reach"], "Co from the precursor alone, if its residues can form solids, and its carbon graphite, with no barrier": [0, 0, 0, 0, 0, 0, 0], "still_changing_in_the_last_cycle": "100 to 125 °C", "C left in broken ligands by its first dose": [0, 0, 0, 0, 0, 0, 0], "at_400_°C_where_the_cycles_give_no_growth": {"left_on_each_nm2": {"Si*": 15}, "most_limiting_step": "None was confirmed. Making Si2H6(g) → 2 SiH2* + 2 H* ten times faster both ways raises the growth a few cycles later from 9.3e-06 to 6.7e-05, the most of 4 tried that pile up no residue, but that gain fades. Over the last 20 of 200 more cycles the mean growth is 8.7e-07 with that haste, and 1.7e-06 without. No other step was followed so long."}}, "rev-vdW-DF2, if every adsorbate crowds every other": {"50 to 650 °C": "no growth of CoSi2"}}, "one_simulated_cycle": {"about": "Cycle 100 of rev-vdW-DF2's simulation at 400 °C, on each nm². Only the largest amounts are given.", "doses": [{"dose": "Co(EtCp)2", "gases_given_off_less_taken_up": {}, "left_after_its_purge": {"Si*": 15, "CCC*": 1.7, "cyclo[CCCHCHCH]*": 1.5, "CHCHCCC*": 1.1}, "change_in_solids": {}}, {"dose": "Si2H6", "gases_given_off_less_taken_up": {}, "left_after_its_purge": {"Si*": 15, "CCC*": 1.7, "cyclo[CCCHCHCH]*": 1.5, "CHCHCCC*": 1.1}, "change_in_solids": {}}]}, "simulated_window_up_to_400_°C": {"rev-vdW-DF2": "none", "r²SCAN+rVV10": "none", "optB88-vdW": "none", "RPBE": "none", "agreement": "No functional has one.", "rev-vdW-DF2, if every adsorbate crowds every other": "none"}}